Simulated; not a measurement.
{"material": "CuAu(101) on WC-ended W₂C(110) (ζ-Fe₂N structure)", "family": "metal films on conducting carbides and nitrides", "design": {"metal": "CuAu(101)", "substrate": "W2C(110):WC"}, "interface": "CuAu(101) on WC-ended W₂C(110) (ζ-Fe₂N structure)", "metal_structure": "L1₀", "model": "A clean film on a clean face, at 0 K. It is strained to a common cell with at least six of its atoms to a layer, and never to a smaller one or a multiple of that, even where the two lattices match, so it usually meets the face at many different sites. The work of adhesion is the work to part them, or twice the metal's surface energy if that is less. The contact angle follows from it by the Young–Dupré equation.", "method": "r²SCAN+rVV10 with PAW at 450 eV, in the DFT code. The learned potential PET-MAD searched for the face's reconstruction and the film's placing, and DFT relaxed the lowest that it found, with the ceramic's lower half held and the film's outer layers rigid. There is no dipole correction. Each material's crystal and surface energy, and an insulator's band edges, were calculated once beforehand, and aren't among this design's timed runs.", "check_against_measurements": {"summary": "The work of adhesion was compared with published wetting, mostly read at second hand (Samsonov 1980, Xiao 1996, Nicholas 1998, Frage 2002, and others). Nearly all is of liquid drops, whose works were divided by 0.78, the median ratio of the liquids' measured tensions to the calculated surface energies. Only six pairs on these crystals were scored, too few for a verdict. Changes between Ag, Cu, Co and Ni on TiN were 0.89 J/m² off, against 1.68 for predicting none. The one change of substrate was 2.7 J/m² off, against a single doubtful angle for Co on ZrN, so the least change is supported only for a change of metal. On TiN and TiC, Ag, Cu, Co and Sn came out 0.5 to 1.2 J/m² too high. Pairs that reacted in the laboratory or were disputed were left out, though some are allowed here, such as Co on TiC. The angle was not scored, and the height is unchecked. Those six are all on the rock salt structure. Two that were found later, Cu on Mo₂C and Ag on Ti₂SnC, were missed by 0.1 and 0.2 J/m². The second was calculated to wet fully, so its value is just twice silver's surface energy. The other structures are unchecked, as are films of Sb, Bi and compounds.", "properties": {"work of adhesion": {"bar": "missed, with an error in a change of 1.30 J/m² where at most 0.45 was allowed, on 4 independent changes where 8 were needed", "least_change_taken_as_resolved": "1.5 J/m²"}}}, "warnings": ["This face's ending names its highest atoms, or an ionic crystal's highest cation, which needn't make up its whole outer plane.", "The film is perfectly ordered, and none of its elements is let gather at a face. Its contact angle is only formal."], "caution": "Some of these results are doubtful; see the notes after them.", "work_of_adhesion_J_per_m2": 2.81, "work_to_part_J_per_m2": 3.18, "work_to_part_before_sides_relax_J_per_m2": 4.21, "work_to_part_by_PET_MAD_J_per_m2": 2.47, "given_back_as_sides_relax_J_per_m2": {"film": 0.84, "ceramic": 0.19}, "contact_angle_degrees": 0, "metal_surface_energy_J_per_m2": 1.41, "ceramic_surface_energy_mean_of_both_faces_J_per_m2": 3.34, "first_layer_above_highest_ceramic_atom_angstrom": 1.6, "first_layer_to_nearest_ceramic_atom": {"Au–W": {"least_angstrom": 2.61, "mean_angstrom": 2.8, "film_atoms": 9, "film_atoms_near_the_least": 8, "near_means_within_angstrom": 0.35}, "Au–C": {"least_angstrom": 2.17, "mean_angstrom": 2.86, "film_atoms": 9, "film_atoms_near_the_least": 3, "near_means_within_angstrom": 0.35}, "Cu–W": {"least_angstrom": 2.54, "mean_angstrom": 2.69, "film_atoms": 9, "film_atoms_near_the_least": 8, "near_means_within_angstrom": 0.35}, "Cu–C": {"least_angstrom": 1.97, "mean_angstrom": 2.32, "film_atoms": 9, "film_atoms_near_the_least": 7, "near_means_within_angstrom": 0.35}}, "in_the_top_angstrom_of_a_cell_of_the_bare_face": "2 C and 2 W", "area_angstrom2": 119.7, "film_principal_strains": [0.0593, -0.0274], "angle_as_laid_between_film_shortest_in_plane_bond_and_face_shortest_repeat_degrees": 40.2, "k_mesh": [3, 2, 1], "crystals": ["W₂C is indexed in Pbcn, with a = 4.710 Å, b = 6.064 Å, c = 5.195 Å, as DFT relaxed it. It started from the Materials Project's entry mp-2034, which PET-MAD relaxed first.", "CuAu is indexed in P4/mmm, with a = 2.845 Å, c = 3.533 Å, as DFT relaxed it. It started from the Crystallography Open Database's entry 9004223, which PET-MAD relaxed first."], "structure_relaxed_by_PET_MAD": {"cell_angstrom": [[-7.679, 5.195, 0.0], [-7.679, -10.39, 0.0], [0.0, 0.0, 29.845]], "elements": ["W", "W", "W", "W", "W", "W", "C", "C", "C", "C", "C", "C", "C", "C", "C", "C", "C", "C", "W", "W", "W", "W", "W", "W", "W", "W", "W", "W", "W", "W", "W", "W", "W", "W", "W", "W", "W", "W", "W", "W", "W", "W", "C", "C", "C", "C", "C", "C", "C", "C", "C", "C", "C", "C", "W", "W", "W", "W", "W", "W", "W", "W", "W", "W", "W", "W", "W", "W", "W", "W", "W", "W", "W", "W", "W", "W", "W", "W", "C", "C", "C", "C", "C", "C", "C", "C", "C", "C", "C", "C", "W", "W", "W", "W", "W", "W", "W", "W", "W", "W", "W", "W", "W", "W", "W", "W", "W", "W", "Cu", "Cu", "Cu", "Cu", "Cu", "Cu", "Cu", "Cu", "Cu", "Au", "Au", "Au", "Au", "Au", "Au", "Au", "Au", "Au", "Cu", "Cu", "Cu", "Cu", "Cu", "Cu", "Cu", "Cu", "Cu", "Au", "Au", "Au", "Au", "Au", "Au", "Au", "Au", "Au", "Cu", "Cu", "Cu", "Cu", "Cu", "Cu", "Cu", "Cu", "Cu", "Au", "Au", "Au", "Au", "Au", "Au", "Au", "Au", "Au", "Cu", "Cu", "Cu", "Cu", "Cu", "Cu", "Cu", "Cu", "Cu", "Au", "Au", "Au", "Au", "Au", "Au", "Au", "Au", "Au"], "positions_angstrom": [[-12.321, -3.177, 5.8], [-4.642, 2.018, 5.8], [-4.642, -3.177, 5.8], [-8.481, -4.616, 5.801], [-8.481, -9.812, 5.801], [-8.481, 0.579, 5.801], [-14.22, -3.981, 5.5], [-6.541, 1.214, 5.5], [-6.541, -3.981, 5.5], [-10.38, -3.813, 5.501], [-2.702, 1.382, 5.501], [-10.38, 1.382, 5.501], [-11.707, -1.305, 6.342], [-11.707, -6.5, 6.342], [-4.028, -1.305, 6.342], [-7.867, -1.293, 6.342], [-7.867, -6.488, 6.342], [-7.867, 3.902, 6.342], [-5.946, -5.66, 6.638], [-13.625, -5.66, 6.638], [-5.946, -0.465, 6.638], [-9.785, -2.133, 6.638], [-9.785, -7.328, 6.638], [-2.106, -2.133, 6.638], [-10.972, -4.827, 7.41], [-3.294, 0.368, 7.41], [-10.972, 0.368, 7.41], [-7.132, -8.162, 7.411], [-7.132, 2.228, 7.411], [-7.132, -2.967, 7.411], [-12.086, -2.178, 8.35], [-12.086, -7.373, 8.35], [-4.407, -2.178, 8.35], [-8.247, -0.42, 8.35], [-8.247, -5.616, 8.35], [-0.568, -0.42, 8.35], [-13.316, -4.79, 9.237], [-5.637, 0.405, 9.237], [-5.637, -4.79, 9.237], [-9.476, -3.002, 9.237], [-9.476, -8.198, 9.237], [-9.476, 2.193, 9.237], [-11.383, -3.923, 9.292], [-3.704, 1.272, 9.292], [-3.704, -3.923, 9.292], [-7.544, -9.065, 9.292], [-7.544, 1.325, 9.292], [-7.544, -3.87, 9.292], [-8.715, -1.299, 10.202], [-8.715, -6.494, 10.202], [-1.036, -1.299, 10.202], [-4.876, -6.494, 10.202], [-12.554, -6.494, 10.202], [-4.876, -1.299, 10.202], [-10.644, -0.422, 10.249], [-10.644, -5.617, 10.249], [-2.965, -0.422, 10.249], [-6.804, -7.371, 10.249], [-6.804, 3.019, 10.249], [-6.804, -2.176, 10.249], [-7.977, -4.774, 11.175], [-7.978, -9.967, 11.182], [-7.961, 0.415, 11.176], [-11.82, -3.015, 11.182], [-4.136, 2.177, 11.192], [-4.133, -3.019, 11.173], [-9.227, -2.168, 12.068], [-9.233, -7.359, 12.077], [-9.218, 3.024, 12.066], [-5.389, -5.626, 12.067], [-13.065, -5.626, 12.069], [-5.378, -0.436, 12.068], [-10.398, -4.819, 12.998], [-2.706, 0.368, 13.022], [-10.38, 0.347, 12.964], [-6.554, -8.155, 13.001], [-6.534, 2.21, 13.018], [-6.529, -2.981, 12.994], [-8.463, -3.891, 12.994], [-8.465, -9.089, 13.012], [-8.454, 1.285, 12.988], [-12.306, -3.883, 13.009], [-4.617, 1.29, 13.024], [-4.608, -3.906, 12.999], [-11.951, -1.204, 15.815], [-12.071, -6.334, 15.73], [-4.303, -1.249, 15.72], [-8.08, -1.389, 15.813], [-8.2, -6.549, 15.739], [-8.192, 3.778, 15.704], [-7.635, -0.45, 13.911], [-7.656, -5.638, 13.882], [-7.657, 4.75, 13.911], [-11.47, -2.119, 13.899], [-11.475, -7.35, 13.932], [-3.757, -2.154, 13.867], [-12.923, -4.688, 14.797], [-5.2, 0.448, 14.823], [-5.126, -4.745, 14.812], [-8.996, -3.032, 14.791], [-9.004, -8.268, 14.825], [-9.006, 2.076, 14.792], [-6.172, -7.264, 15.559], [-6.21, 3.052, 15.574], [-6.183, -2.179, 15.535], [-9.93, -0.462, 15.59], [-10.066, -5.609, 15.542], [-2.33, -0.46, 15.612], [-16.38, -1.969, 17.59], [-11.395, -3.123, 16.391], [-22.858, -9.845, 16.364], [-16.891, -4.439, 17.758], [-12.518, -6.07, 17.66], [-18.908, -8.27, 16.365], [-21.539, -3.663, 17.661], [-19.187, -10.501, 17.624], [-22.614, -6.07, 17.647], [-18.886, -3.204, 16.661], [-14.143, -3.929, 17.518], [-17.833, 0.372, 18.036], [-19.784, -5.686, 17.832], [-15.432, -6.621, 17.876], [-21.028, -8.54, 17.902], [-16.704, -9.197, 17.604], [-21.589, -11.379, 18.091], [-17.255, -12.478, 17.958], [-18.508, -1.332, 19.876], [-14.217, -2.524, 20.017], [-25.318, -8.657, 20.136], [-19.28, -4.064, 19.831], [-15.024, -5.183, 19.945], [-20.201, -7.012, 19.997], [-15.908, -8.174, 19.968], [-21.032, -9.856, 20.101], [-16.725, -10.892, 19.925], [-16.743, -3.199, 19.941], [-12.43, -4.44, 19.862], [-15.909, -0.368, 19.961], [-17.59, -6.125, 19.838], [-21.022, -2.093, 19.852], [-18.493, -8.969, 19.823], [-21.822, -4.971, 19.908], [-19.317, -11.894, 19.907], [-22.784, -7.834, 19.921], [-16.014, -1.884, 22.129], [-11.748, -3.039, 22.129], [-22.84, -9.388, 22.129], [-16.867, -4.77, 22.129], [-20.28, -0.73, 22.129], [-17.72, -7.657, 22.129], [-21.133, -3.616, 22.129], [-18.574, -10.543, 22.129], [-21.986, -6.502, 22.129], [-18.574, -2.75, 22.13], [-14.308, -3.905, 22.13], [-17.72, 0.136, 22.13], [-19.427, -5.636, 22.13], [-15.161, -6.791, 22.13], [-20.28, -8.522, 22.13], [-16.014, -9.677, 22.13], [-21.133, -11.409, 22.13], [-24.546, -7.368, 22.13], [-17.692, -1.43, 24.345], [-13.426, -2.584, 24.345], [-24.518, -8.934, 24.345], [-18.546, -4.316, 24.345], [-14.28, -5.471, 24.345], [-19.399, -7.202, 24.345], [-15.133, -8.357, 24.345], [-20.252, -10.089, 24.345], [-23.665, -6.048, 24.345], [-15.986, -3.45, 24.346], [-19.399, 0.59, 24.346], [-15.133, -0.564, 24.346], [-16.839, -6.337, 24.346], [-20.252, -2.296, 24.346], [-17.692, -9.223, 24.346], [-21.105, -5.182, 24.346], [-18.546, -12.109, 24.346], [-21.958, -8.068, 24.346]]}, "structure_relaxed_by_DFT": {"cell_angstrom": [[-7.679, 5.195, 0.0], [-7.679, -10.39, 0.0], [0.0, 0.0, 29.845]], "elements": ["W", "W", "W", "W", "W", "W", "C", "C", "C", "C", "C", "C", "C", "C", "C", "C", "C", "C", "W", "W", "W", "W", "W", "W", "W", "W", "W", "W", "W", "W", "W", "W", "W", "W", "W", "W", "W", "W", "W", "W", "W", "W", "C", "C", "C", "C", "C", "C", "C", "C", "C", "C", "C", "C", "W", "W", "W", "W", "W", "W", "W", "W", "W", "W", "W", "W", "W", "W", "W", "W", "W", "W", "W", "W", "W", "W", "W", "W", "C", "C", "C", "C", "C", "C", "C", "C", "C", "C", "C", "C", "W", "W", "W", "W", "W", "W", "W", "W", "W", "W", "W", "W", "W", "W", "W", "W", "W", "W", "Cu", "Cu", "Cu", "Cu", "Cu", "Cu", "Cu", "Cu", "Cu", "Au", "Au", "Au", "Au", "Au", "Au", "Au", "Au", "Au", "Cu", "Cu", "Cu", "Cu", "Cu", "Cu", "Cu", "Cu", "Cu", "Au", "Au", "Au", "Au", "Au", "Au", "Au", "Au", "Au", "Cu", "Cu", "Cu", "Cu", "Cu", "Cu", "Cu", "Cu", "Cu", "Au", "Au", "Au", "Au", "Au", "Au", "Au", "Au", "Au", "Cu", "Cu", "Cu", "Cu", "Cu", "Cu", "Cu", "Cu", "Cu", "Au", "Au", "Au", "Au", "Au", "Au", "Au", "Au", "Au"], "positions_angstrom": [[-12.321, -3.177, 5.8], [-4.642, 2.018, 5.8], [-4.642, -3.177, 5.8], [-8.481, -4.616, 5.801], [-8.481, -9.812, 5.801], [-8.481, 0.579, 5.801], [-14.22, -3.981, 5.5], [-6.541, 1.214, 5.5], [-6.541, -3.981, 5.5], [-10.38, -3.813, 5.501], [-2.702, 1.382, 5.501], [-10.38, 1.382, 5.501], [-11.707, -1.305, 6.342], [-11.707, -6.5, 6.342], [-4.028, -1.305, 6.342], [-7.867, -1.293, 6.342], [-7.867, -6.488, 6.342], [-7.867, 3.902, 6.342], [-5.946, -5.66, 6.638], [-13.625, -5.66, 6.638], [-5.946, -0.465, 6.638], [-9.785, -2.133, 6.638], [-9.785, -7.328, 6.638], [-2.106, -2.133, 6.638], [-10.972, -4.827, 7.41], [-3.294, 0.368, 7.41], [-10.972, 0.368, 7.41], [-7.132, -8.162, 7.411], [-7.132, 2.228, 7.411], [-7.132, -2.967, 7.411], [-12.086, -2.178, 8.35], [-12.086, -7.373, 8.35], [-4.407, -2.178, 8.35], [-8.247, -0.42, 8.35], [-8.247, -5.616, 8.35], [-0.568, -0.42, 8.35], [-13.316, -4.79, 9.237], [-5.637, 0.405, 9.237], [-5.637, -4.79, 9.237], [-9.476, -3.002, 9.237], [-9.476, -8.198, 9.237], [-9.476, 2.193, 9.237], [-11.383, -3.923, 9.292], [-3.704, 1.272, 9.292], [-3.704, -3.923, 9.292], [-7.544, -9.065, 9.292], [-7.544, 1.325, 9.292], [-7.544, -3.87, 9.292], [-8.715, -1.299, 10.202], [-8.715, -6.494, 10.202], [-1.036, -1.299, 10.202], [-4.876, -6.494, 10.202], [-12.554, -6.494, 10.202], [-4.876, -1.299, 10.202], [-10.644, -0.422, 10.249], [-10.644, -5.617, 10.249], [-2.965, -0.422, 10.249], [-6.804, -7.371, 10.249], [-6.804, 3.019, 10.249], [-6.804, -2.176, 10.249], [-7.981, -4.77, 11.15], [-7.978, -9.961, 11.157], [-7.972, 0.417, 11.154], [-11.826, -3.018, 11.159], [-4.144, 2.17, 11.166], [-4.136, -3.023, 11.152], [-9.242, -2.148, 12.076], [-9.247, -7.342, 12.089], [-9.23, 3.046, 12.077], [-5.408, -5.655, 12.092], [-13.081, -5.654, 12.081], [-5.393, -0.458, 12.084], [-10.4, -4.808, 12.981], [-2.714, 0.377, 13.007], [-10.381, 0.375, 12.954], [-6.553, -8.191, 12.99], [-6.541, 2.199, 13.001], [-6.535, -2.995, 12.978], [-8.484, -3.891, 12.973], [-8.488, -9.091, 12.996], [-8.472, 1.296, 12.979], [-12.319, -3.89, 12.99], [-4.633, 1.29, 13.01], [-4.629, -3.906, 12.987], [-11.933, -1.238, 15.809], [-12.049, -6.39, 15.734], [-4.306, -1.263, 15.726], [-8.055, -1.351, 15.803], [-8.164, -6.514, 15.737], [-8.177, 3.83, 15.702], [-7.658, -0.491, 13.837], [-7.67, -5.674, 13.817], [-7.687, 4.704, 13.844], [-11.485, -2.087, 13.831], [-11.485, -7.304, 13.864], [-3.775, -2.117, 13.814], [-12.868, -4.716, 14.792], [-5.146, 0.437, 14.819], [-5.067, -4.738, 14.819], [-8.936, -3.006, 14.782], [-8.96, -8.223, 14.802], [-8.974, 2.101, 14.8], [-6.145, -7.274, 15.514], [-6.199, 3.043, 15.537], [-6.177, -2.206, 15.501], [-9.914, -0.442, 15.535], [-10.042, -5.592, 15.486], [-2.329, -0.442, 15.55], [-16.357, -1.953, 17.557], [-11.311, -3.13, 16.297], [-22.808, -9.839, 16.292], [-16.82, -4.43, 17.659], [-12.492, -6.087, 17.632], [-18.875, -8.266, 16.315], [-21.501, -3.648, 17.594], [-19.158, -10.522, 17.57], [-22.594, -5.983, 17.556], [-18.834, -3.208, 16.596], [-14.133, -3.97, 17.42], [-17.861, 0.35, 17.982], [-19.829, -5.658, 17.781], [-15.409, -6.647, 17.826], [-20.979, -8.572, 17.848], [-16.712, -9.165, 17.581], [-21.583, -11.376, 18.022], [-17.196, -12.513, 17.848], [-18.568, -1.346, 19.794], [-14.264, -2.556, 19.899], [-25.327, -8.649, 20.038], [-19.33, -4.038, 19.782], [-15.073, -5.151, 19.865], [-20.235, -7.011, 19.914], [-15.983, -8.16, 19.92], [-21.084, -9.858, 20.03], [-16.767, -10.891, 19.822], [-16.793, -3.2, 19.868], [-12.446, -4.434, 19.8], [-15.922, -0.38, 19.876], [-17.636, -6.106, 19.7], [-21.089, -2.08, 19.794], [-18.541, -8.98, 19.756], [-21.86, -4.955, 19.838], [-19.339, -11.9, 19.82], [-22.802, -7.808, 19.802], [-16.013, -1.89, 22.018], [-11.747, -3.045, 22.018], [-22.839, -9.394, 22.018], [-16.866, -4.776, 22.018], [-20.279, -0.736, 22.018], [-17.72, -7.663, 22.018], [-21.132, -3.622, 22.018], [-18.573, -10.549, 22.018], [-21.986, -6.508, 22.018], [-18.573, -2.756, 22.019], [-14.307, -3.911, 22.019], [-17.72, 0.13, 22.019], [-19.426, -5.642, 22.019], [-15.16, -6.797, 22.019], [-20.279, -8.528, 22.019], [-16.013, -9.683, 22.019], [-21.132, -11.415, 22.019], [-24.545, -7.374, 22.019], [-17.692, -1.436, 24.234], [-13.426, -2.59, 24.234], [-24.517, -8.94, 24.234], [-18.545, -4.322, 24.234], [-14.279, -5.477, 24.234], [-19.398, -7.208, 24.234], [-15.132, -8.363, 24.234], [-20.251, -10.095, 24.234], [-23.664, -6.054, 24.234], [-15.985, -3.456, 24.235], [-19.398, 0.584, 24.235], [-15.132, -0.57, 24.235], [-16.838, -6.343, 24.235], [-20.251, -2.302, 24.235], [-17.692, -9.229, 24.235], [-21.104, -5.188, 24.235], [-18.545, -12.115, 24.235], [-21.958, -8.074, 24.235]]}, "work_of_adhesion_is_capped": "The calculated work to part is larger than the metal's own work of cohesion, so the work of adhesion is the latter. The work to part is the interface's, and a margin of under about 0.1 J/m² doesn't settle which would break first.", "notes_on_the_results": {"warnings": ["The first layer has been pulled out of shape. For 3 of its 9 Cu, the nearest atom of the film's other layers is 3.53 to 3.89 Å away, against 2.71 Å as it was laid. Parting the film just behind that layer wasn't calculated.", "In every placing that PET-MAD tried, some atom left its layer, so this interface is not abrupt."]}, "run_times": ["search of a film's placings with PET-MAD (180 atoms): 176 s on 16 vCPUs (AMD EPYC).", "r²SCAN+rVV10 relaxation of a slab, 6 runs (72 to 180 atoms): 102 to 1,705 s each on 16 vCPUs (AMD EPYC)."]}